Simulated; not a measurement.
{"material": "amorphous Hf₅₈Al₄₂ oxide", "family": "optical oxide films and glasses", "design": {"base": "Hf", "second": "Al", "second_percent": 42, "third": null, "third_percent": 0, "fourth": null, "fourth_percent": 0}, "nominal_atomic_percent": {"Al": 15.05, "Hf": 20.79, "O": 64.16}, "method": "One cell of this glass, which learned potentials quenched from the melt and DFT then relaxed. One cell's values scatter about the glass's. Springs kept the hot anions from pairing. So fast a quench leaves more disorder than a real glass has, and the composition may really crystallise or unmix. VASP then calculated the cells in r²SCAN+rVV10 at one k-point, without spin. A cell counts as relaxed if no force is over 0.15 eV/Å. A learned potential proposes how the ions follow a strain or a field, and directions in which it slides are pinned. That can leave one cell's modulus a fifth too high. The moduli are Voigt's averages, an upper bound. Neighbours are counted within 1.32 times the cation's usual distance to its three nearest anions, and their means are over the cations. The mean bond length averages each kind of bond's median. The formation energy is from the elements' crystals and molecules, whose runs had their own cutoff and k-meshes, with no correction. The electrons' responses are plain r²SCAN's. The spectrum is of independent electrons on a finer mesh, with the empty bands raised by HSE06's shift. Tauc's line is fitted where α is 30,000 to 200,000 per cm, and no gap is given where it ends well below the cells' lowest transitions. The index is at 633 nm, from ε∞ in a finite field, with that spectrum's dispersion.", "check_against_measurements": {"summary": "Against measurements on dense films and bulk glasses of oxides and oxynitrides, this method's mean error, and its root-mean-square error in a change, were: density 1% low and 5% (45 cases); Young's modulus 18% low and 21% (29 cases); index 1% high and 3% (34 cases); dielectric constant κ 3% low and 37% (76 cases); Tauc gap 13% low and 23% (31 cases, and 1 with no value). Over amorphous materials of all sorts, they were 1% high and 2% for 50 bond lengths, and 1% high and 13% for 53 coordination numbers. No formation energy or thermal conductivity was compared.", "properties": {"density": {"bar": "met", "least_change_taken_as_resolved": "12%"}, "Young's modulus": {"bar": "missed, with an error in a change of 21% (23% among films), against a bar of 11% and 64% for predicting no change", "least_change_taken_as_resolved": "26%"}, "refractive index": {"bar": "missed, with an error in a change of 4.1% among films, against a bar of 3.5% and 19% for predicting no change", "least_change_taken_as_resolved": "7%"}, "dielectric constant κ": {"bar": "missed, with an error in a change of 37% (45% among films), against a bar of 15% and 90% for predicting no change", "least_change_taken_as_resolved": "57%"}, "Tauc gap": {"bar": "missed, with an error in a change of 23%, against a bar of 9% and 39% for predicting no change", "least_change_taken_as_resolved": "26%"}, "mean bond length": {"bar": "missed, with an error in a change of 2.7% among films, against a bar of 2% and 22% for predicting no change", "least_change_taken_as_resolved": "4%"}, "mean coordination number": {"bar": "missed, with an error in a change of 13% (15% among films), against a bar of 10% and 69% for predicting no change", "least_change_taken_as_resolved": "17%"}}}, "atoms_in_the_cell": {"Al": 14, "Hf": 21, "O": 63}, "density_g_per_cm3": 7.52, "youngs_modulus_gpa": 165.077, "mean_coordination": 5.771, "mean_bond_length_angstrom": 2.016, "formation_energy_ev_per_atom": -3.536, "static_dielectric_constant": 16.486, "refractive_index": 1.961, "tauc_gap_ev": 5.806, "bulk_modulus_gpa": 138.476, "shear_modulus_gpa": 63.427, "electronic_dielectric_constant": 3.752, "hse06_gap_between_levels_at_gamma_ev": 5.776, "failures": [], "structure_from_the_learned_potential": {"cubic_cell_side_angstrom": 10.463, "positions_angstrom": {"Al": [[7.148, 6.843, 6.955], [9.41, 2.881, 3.318], [3.779, 3.777, 3.187], [3.0, 9.382, 1.696], [6.916, 5.837, 9.447], [7.613, 3.503, 0.371], [1.498, 1.81, 2.821], [0.519, 7.354, 2.604], [5.021, 2.807, 10.358], [0.072, 4.304, 5.364], [5.8, 3.507, 7.969], [4.899, 8.547, 10.189], [2.427, 5.729, 4.474], [6.07, 2.507, 2.441]], "Hf": [[8.212, 9.202, 9.123], [10.436, 7.363, 6.457], [4.747, 0.549, 4.338], [2.718, 0.923, 9.957], [7.728, 4.066, 5.751], [8.035, 0.915, 6.25], [4.589, 5.96, 1.162], [2.089, 9.453, 4.816], [2.369, 2.32, 5.824], [8.495, 8.629, 4.03], [0.74, 7.546, 9.587], [0.828, 10.416, 7.806], [5.029, 0.349, 7.443], [1.151, 4.691, 1.258], [10.428, 10.334, 0.965], [2.668, 4.591, 8.77], [3.681, 7.78, 7.08], [10.186, 2.968, 8.522], [7.2, 0.019, 1.295], [8.079, 5.466, 2.541], [5.386, 6.855, 4.242]], "O": [[7.864, 5.324, 0.461], [8.642, 0.392, 10.444], [9.7, 1.251, 7.454], [8.628, 3.025, 9.577], [9.206, 7.08, 2.81], [9.499, 4.0, 6.774], [4.943, 2.593, 3.774], [6.137, 4.083, 9.704], [6.826, 2.646, 6.82], [1.0, 5.752, 5.652], [8.277, 2.309, 4.708], [7.575, 7.34, 8.596], [1.443, 5.919, 3.033], [3.824, 7.851, 1.083], [9.688, 8.591, 10.461], [1.588, 3.335, 7.379], [0.447, 8.199, 4.424], [4.201, 1.694, 6.071], [10.244, 1.503, 2.391], [2.984, 5.242, 0.26], [5.562, 7.226, 6.342], [2.647, 6.64, 8.412], [6.272, 6.378, 2.316], [0.634, 6.613, 0.842], [0.83, 4.139, 9.781], [7.133, 10.37, 7.918], [8.983, 9.977, 5.311], [0.67, 1.256, 9.574], [6.435, 1.954, 0.69], [3.343, 7.126, 5.092], [6.553, 8.428, 3.943], [9.128, 4.628, 4.28], [1.68, 8.562, 6.772], [4.629, 8.97, 8.448], [2.84, 0.607, 8.003], [3.281, 2.811, 10.024], [4.923, 3.737, 1.567], [6.192, 0.722, 2.878], [10.416, 6.424, 8.174], [9.866, 4.151, 1.991], [1.24, 8.905, 2.072], [0.578, 2.875, 4.445], [8.487, 7.215, 5.845], [2.928, 4.032, 4.809], [3.666, 9.431, 3.351], [6.652, 5.335, 4.598], [1.968, 0.643, 1.443], [1.263, 0.495, 5.905], [9.863, 8.951, 7.868], [6.978, 5.145, 7.549], [3.99, 5.595, 3.193], [5.443, 6.716, 9.949], [5.25, 1.877, 8.766], [8.764, 9.763, 2.338], [7.635, 3.344, 2.307], [2.295, 3.293, 2.284], [4.108, 10.171, 0.394], [4.277, 4.31, 7.723], [6.591, 9.069, 0.094], [1.583, 9.4, 9.673], [2.602, 1.089, 4.021], [3.856, 9.596, 5.922], [6.181, 0.214, 5.673]]}}, "structure_relaxed_by_dft": {"cubic_cell_side_angstrom": 10.427, "positions_angstrom": {"Al": [[7.111, 6.821, 6.926], [9.445, 2.932, 3.393], [3.768, 3.771, 3.223], [3.009, 9.372, 1.686], [6.869, 5.812, 9.406], [7.54, 3.508, 0.403], [1.517, 1.83, 2.874], [0.511, 7.332, 2.546], [4.96, 2.789, 10.338], [0.196, 4.156, 5.62], [5.735, 3.473, 7.93], [4.877, 8.514, 10.143], [2.405, 5.699, 4.459], [6.046, 2.505, 2.45]], "Hf": [[8.214, 9.164, 9.128], [10.398, 7.301, 6.406], [4.766, 0.538, 4.331], [2.7, 0.889, 9.877], [7.682, 4.046, 5.723], [8.045, 0.91, 6.21], [4.567, 5.919, 1.134], [2.1, 9.363, 4.743], [2.413, 2.213, 5.896], [8.499, 8.602, 4.013], [0.797, 7.55, 9.494], [0.829, 10.329, 7.71], [5.113, 0.353, 7.393], [1.147, 4.686, 1.257], [10.359, 10.391, 1.024], [2.576, 4.595, 8.697], [3.675, 7.786, 7.037], [10.1, 2.896, 8.546], [7.124, 0.008, 1.295], [8.033, 5.441, 2.593], [5.357, 6.877, 4.186]], "O": [[7.79, 5.313, 0.471], [8.561, 0.412, 0.007], [9.682, 1.198, 7.444], [8.532, 3.005, 9.561], [9.166, 7.064, 2.764], [9.355, 3.951, 6.858], [4.951, 2.605, 3.793], [6.047, 4.077, 9.661], [6.787, 2.597, 6.812], [0.993, 5.724, 5.617], [8.25, 2.282, 4.688], [7.568, 7.298, 8.567], [1.468, 5.929, 2.988], [3.796, 7.826, 1.067], [9.766, 8.67, 10.426], [1.387, 3.469, 7.169], [0.413, 8.151, 4.38], [4.296, 1.687, 6.042], [10.227, 1.555, 2.417], [2.945, 5.238, 0.21], [5.532, 7.216, 6.294], [2.68, 6.631, 8.369], [6.225, 6.393, 2.284], [0.626, 6.608, 0.792], [0.829, 4.026, 9.762], [7.156, 10.329, 7.9], [9.005, 9.884, 5.363], [0.618, 1.142, 9.607], [6.388, 1.953, 0.705], [3.291, 7.156, 5.042], [6.548, 8.435, 3.896], [9.156, 4.577, 4.361], [1.671, 8.511, 6.698], [4.592, 9.008, 8.418], [2.666, 0.936, 7.845], [3.226, 2.788, 9.993], [4.883, 3.73, 1.569], [6.182, 0.736, 2.89], [0.059, 6.329, 8.132], [9.823, 4.183, 2.021], [1.248, 8.906, 2.077], [0.607, 2.813, 4.496], [8.445, 7.169, 5.819], [2.926, 4.006, 4.836], [3.704, 9.387, 3.328], [6.677, 5.368, 4.528], [1.986, 0.665, 1.437], [1.231, 0.428, 5.802], [9.868, 8.821, 7.893], [6.873, 5.124, 7.505], [3.977, 5.582, 3.19], [5.387, 6.703, 9.872], [5.205, 1.833, 8.764], [8.722, 9.781, 2.358], [7.585, 3.365, 2.316], [2.288, 3.309, 2.305], [4.132, 10.157, 0.406], [4.158, 4.174, 7.658], [6.583, 8.991, 0.087], [1.797, 9.327, 9.423], [2.659, 1.096, 4.027], [3.843, 9.599, 5.923], [6.23, 0.154, 5.639]]}}, "run_times": ["melt and quench on the learned potential PET-MAD-S 1.6 (with VASP's single points, to correct its pressure), 4 runs (98 to 103 atoms): 2,919 to 6,478 s each on 4 vCPUs (AMD EPYC, Intel Xeon).", "r²SCAN+rVV10 relaxation in VASP, 6 runs (98 to 103 atoms): 214 to 1,431 s each on 16 vCPUs (AMD EPYC, Intel Xeon).", "r²SCAN response to a field in VASP, 4 runs (98 to 103 atoms): 679 to 1,940 s each on 16 vCPUs (AMD EPYC).", "r²SCAN+rVV10 force constants in VASP, 4 runs (98 to 103 atoms): 515 to 835 s each on 16 vCPUs (AMD EPYC, Intel Xeon).", "r²SCAN+rVV10 elastic constants in VASP, 6 runs (98 to 103 atoms): 656 to 1,142 s each on 16 vCPUs (AMD EPYC, Intel Xeon).", "HSE06 levels in VASP, 4 runs (98 to 103 atoms): 139 to 243 s each on 16 vCPUs (AMD EPYC, Intel Xeon).", "r²SCAN optical spectrum in VASP, 4 runs (98 to 103 atoms): 424 to 606 s each on 16 vCPUs (AMD EPYC, Intel Xeon).", "melt and quench on the learned potential PET-MAD-S 1.6, 2 runs (103 atoms): 4,311 to 4,903 s each on 4 vCPUs (Intel Xeon)."]}